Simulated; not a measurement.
{"material": "amorphous Si₄₀B₃₄Al₂₆ oxide", "family": "silicate glasses and oxynitrides", "design": {"base": "Si", "second": "B", "second_percent": 34, "third": "Al", "third_percent": 26, "fourth": null, "fourth_percent": 0, "nitrogen": 0}, "nominal_atomic_percent": {"Al": 9.63, "B": 12.59, "O": 62.96, "Si": 14.81}, "method": "One cell of this glass, which learned potentials quenched from the melt and DFT then relaxed. One cell's values scatter about the glass's. Springs kept the hot anions from pairing. So fast a quench leaves more disorder than a real glass has, and the composition may really crystallise or unmix. VASP then calculated the cells in r²SCAN+rVV10 at one k-point, without spin. A cell counts as relaxed if no force is over 0.15 eV/Å. A learned potential proposes how the ions follow a strain or a field, and directions in which it slides are pinned. That can leave one cell's modulus a fifth too high. The moduli are Voigt's averages, an upper bound. Neighbours are counted within 1.32 times the cation's usual distance to its three nearest anions, and their means are over the cations. The mean bond length averages each kind of bond's median. The formation energy is from the elements' crystals and molecules, whose runs had their own cutoff and k-meshes, with no correction. The electrons' responses are plain r²SCAN's. The spectrum is of independent electrons on a finer mesh, with the empty bands raised by HSE06's shift. Tauc's line is fitted where α is 30,000 to 200,000 per cm, and no gap is given where it ends well below the cells' lowest transitions. The index is at 633 nm, from ε∞ in a finite field, with that spectrum's dispersion.", "check_against_measurements": {"summary": "Against measurements on dense films and bulk glasses of oxides and oxynitrides, this method's mean error, and its root-mean-square error in a change, were: density 1% low and 5% (45 cases); Young's modulus 18% low and 21% (29 cases); index 1% high and 3% (34 cases); dielectric constant κ 3% low and 37% (76 cases); Tauc gap 13% low and 23% (31 cases, and 1 with no value). Over amorphous materials of all sorts, they were 1% high and 2% for 50 bond lengths, and 1% high and 13% for 53 coordination numbers. No formation energy or thermal conductivity was compared.", "properties": {"density": {"bar": "met", "least_change_taken_as_resolved": "12%"}, "Young's modulus": {"bar": "missed, with an error in a change of 21% (23% among films), against a bar of 11% and 64% for predicting no change", "least_change_taken_as_resolved": "26%"}, "refractive index": {"bar": "missed, with an error in a change of 4.1% among films, against a bar of 3.5% and 19% for predicting no change", "least_change_taken_as_resolved": "7%"}, "dielectric constant κ": {"bar": "missed, with an error in a change of 37% (45% among films), against a bar of 15% and 90% for predicting no change", "least_change_taken_as_resolved": "57%"}, "Tauc gap": {"bar": "missed, with an error in a change of 23%, against a bar of 9% and 39% for predicting no change", "least_change_taken_as_resolved": "26%"}, "mean bond length": {"bar": "missed, with an error in a change of 2.7% among films, against a bar of 2% and 22% for predicting no change", "least_change_taken_as_resolved": "4%"}, "mean coordination number": {"bar": "missed, with an error in a change of 13% (15% among films), against a bar of 10% and 69% for predicting no change", "least_change_taken_as_resolved": "17%"}}}, "atoms_in_the_cell": {"Al": 9, "B": 13, "O": 63, "Si": 15}, "density_g_per_cm3": 2.148, "youngs_modulus_gpa": 58.539, "mean_coordination": 3.73, "mean_bond_length_angstrom": 1.588, "formation_energy_ev_per_atom": -2.844, "static_dielectric_constant": 3.963, "refractive_index": 1.476, "tauc_gap_ev": 7.17, "bulk_modulus_gpa": 32.405, "shear_modulus_gpa": 24.413, "electronic_dielectric_constant": 2.156, "hse06_gap_between_levels_at_gamma_ev": 5.851, "failures": [], "structure_from_the_learned_potential": {"cubic_cell_side_angstrom": 11.219, "positions_angstrom": {"Al": [[2.867, 10.452, 1.296], [1.468, 6.213, 5.517], [7.544, 4.252, 11.073], [5.055, 11.056, 8.133], [5.012, 2.691, 0.884], [3.128, 8.797, 8.998], [4.632, 9.542, 5.993], [7.813, 10.828, 8.844], [9.579, 10.634, 10.952]], "B": [[2.079, 6.257, 10.231], [6.034, 5.253, 1.76], [1.258, 10.549, 10.265], [5.851, 5.368, 4.253], [8.974, 2.88, 1.687], [10.067, 7.467, 11.007], [9.621, 8.558, 8.914], [0.047, 6.8, 3.556], [2.227, 9.061, 4.831], [7.668, 1.514, 11.128], [1.511, 6.122, 8.419], [9.571, 9.738, 6.763], [5.778, 8.939, 9.954]], "O": [[6.28, 1.3, 0.351], [5.622, 4.882, 2.983], [9.416, 1.723, 5.385], [4.079, 2.696, 5.933], [8.348, 7.36, 5.41], [9.769, 8.664, 7.564], [0.018, 10.876, 10.643], [11.217, 1.513, 7.369], [6.521, 6.31, 7.031], [1.039, 6.817, 2.586], [0.042, 7.734, 0.338], [2.301, 6.452, 0.3], [4.195, 0.843, 9.195], [5.931, 4.218, 0.764], [3.568, 9.324, 4.706], [8.846, 2.338, 7.888], [1.803, 7.889, 5.309], [5.026, 1.844, 2.386], [1.292, 5.354, 9.563], [4.478, 8.718, 10.105], [2.493, 7.07, 9.08], [10.309, 7.794, 3.519], [9.638, 2.717, 2.882], [3.611, 2.483, 11.148], [0.08, 5.894, 4.531], [6.608, 3.7, 7.77], [8.107, 9.088, 3.478], [0.413, 1.333, 4.127], [1.071, 6.112, 7.225], [10.035, 7.489, 9.602], [2.248, 8.858, 1.246], [8.559, 1.763, 0.979], [1.752, 1.873, 9.292], [4.589, 10.634, 1.34], [3.028, 0.884, 4.398], [9.132, 11.01, 7.341], [7.454, 5.733, 10.237], [8.945, 7.263, 0.516], [1.933, 3.426, 7.205], [1.316, 10.067, 4.516], [7.462, 2.767, 10.087], [8.691, 4.09, 1.146], [8.294, 0.522, 10.3], [8.992, 9.611, 9.548], [9.429, 0.138, 3.312], [6.904, 11.126, 2.588], [3.988, 9.543, 7.66], [6.256, 9.937, 9.034], [4.879, 0.154, 6.287], [6.192, 8.799, 6.069], [9.689, 9.622, 5.449], [6.598, 6.429, 1.398], [2.46, 0.873, 6.938], [5.99, 4.473, 5.279], [1.826, 0.186, 2.251], [1.637, 9.629, 9.372], [8.922, 10.028, 1.158], [2.737, 5.027, 5.266], [6.724, 0.956, 8.189], [2.371, 0.039, 10.921], [5.985, 6.702, 4.464], [6.751, 8.289, 10.657], [4.306, 4.812, 7.34]], "Si": [[3.222, 4.016, 6.383], [9.167, 8.389, 4.465], [7.335, 2.456, 8.431], [8.352, 10.409, 2.589], [1.406, 7.525, 1.201], [9.699, 1.382, 6.916], [1.631, 0.282, 3.812], [3.633, 1.157, 5.837], [3.041, 1.379, 10.145], [7.41, 6.965, 0.058], [1.52, 1.946, 7.698], [6.762, 7.338, 5.763], [10.049, 1.493, 3.879], [5.663, 0.489, 1.793], [5.862, 4.833, 6.877]]}}, "structure_relaxed_by_dft": {"cubic_cell_side_angstrom": 11.19, "positions_angstrom": {"Al": [[2.89, 10.411, 1.28], [1.442, 6.211, 5.57], [7.491, 4.264, 11.012], [5.047, 11.032, 8.108], [4.969, 2.703, 0.876], [3.115, 8.766, 8.978], [4.611, 9.519, 5.974], [7.796, 10.788, 8.796], [9.539, 10.612, 10.912]], "B": [[2.123, 6.21, 10.266], [6.01, 5.255, 1.743], [1.245, 10.498, 10.237], [5.809, 5.373, 4.238], [8.939, 2.885, 1.665], [10.091, 7.423, 10.985], [9.651, 8.54, 8.883], [0.07, 6.78, 3.583], [2.187, 9.04, 4.843], [7.655, 1.526, 11.072], [1.517, 6.087, 8.463], [9.569, 9.71, 6.729], [5.761, 8.933, 9.942]], "O": [[6.262, 1.324, 0.342], [5.59, 4.883, 2.967], [9.363, 1.682, 5.327], [4.049, 2.694, 5.942], [8.332, 7.351, 5.406], [9.816, 8.648, 7.534], [0.014, 10.831, 10.635], [11.167, 1.46, 7.314], [6.477, 6.319, 7.017], [1.097, 6.797, 2.644], [0.094, 7.633, 0.371], [2.367, 6.391, 0.361], [4.174, 0.859, 9.148], [5.881, 4.228, 0.734], [3.538, 9.272, 4.697], [8.809, 2.338, 7.827], [1.74, 7.894, 5.366], [5.008, 1.855, 2.376], [1.323, 5.307, 9.609], [4.455, 8.72, 10.094], [2.509, 7.033, 9.107], [10.299, 7.771, 3.505], [9.603, 2.72, 2.861], [3.568, 2.475, 11.114], [0.073, 5.876, 4.566], [6.57, 3.706, 7.753], [8.082, 9.068, 3.465], [0.427, 1.359, 4.095], [1.062, 6.085, 7.274], [10.089, 7.483, 9.58], [2.269, 8.821, 1.253], [8.571, 1.759, 0.936], [1.706, 1.827, 9.264], [4.606, 10.604, 1.341], [3.033, 0.879, 4.375], [9.085, 10.972, 7.304], [7.422, 5.749, 10.181], [8.947, 7.239, 0.496], [1.893, 3.402, 7.192], [1.298, 10.055, 4.487], [7.44, 2.768, 10.04], [8.605, 4.09, 1.139], [8.263, 0.519, 10.242], [8.981, 9.577, 9.507], [9.471, 0.116, 3.237], [6.92, 11.144, 2.582], [3.971, 9.508, 7.636], [6.239, 9.911, 8.998], [4.861, 0.152, 6.266], [6.183, 8.805, 6.054], [9.681, 9.606, 5.414], [6.594, 6.422, 1.387], [2.435, 0.849, 6.903], [5.914, 4.481, 5.276], [1.844, 0.184, 2.22], [1.615, 9.581, 9.336], [8.862, 9.966, 1.118], [2.719, 5.046, 5.288], [6.692, 0.954, 8.149], [2.383, 0.004, 10.879], [5.962, 6.708, 4.45], [6.737, 8.301, 10.655], [4.264, 4.799, 7.37]], "Si": [[3.188, 4.011, 6.391], [9.151, 8.37, 4.443], [7.304, 2.455, 8.388], [8.343, 10.378, 2.56], [1.454, 7.473, 1.241], [9.647, 1.364, 6.862], [1.631, 0.297, 3.778], [3.617, 1.155, 5.82], [3.013, 1.363, 10.11], [7.404, 6.967, 0.051], [1.486, 1.913, 7.667], [6.745, 7.338, 5.748], [10.03, 1.488, 3.835], [5.669, 0.508, 1.782], [5.815, 4.842, 6.875]]}}, "run_times": ["melt and quench on the learned potential PET-MAD-S 1.6 (with VASP's single points, to correct its pressure), 5 runs (97 to 100 atoms): 6,569 to 6,864 s each on 4 vCPUs (AMD EPYC).", "r²SCAN+rVV10 relaxation in VASP, 6 runs (97 to 100 atoms): 281 to 772 s each on 16 vCPUs (AMD EPYC, Intel Xeon).", "r²SCAN response to a field in VASP, 4 runs (97 to 100 atoms): 656 to 1,425 s each on 16 vCPUs (AMD EPYC, Intel Xeon).", "r²SCAN response to a field in VASP (again, by damped steps, as the Born charges had missed their sum rule), 2 runs (100 atoms): 1,183 to 1,751 s each on 16 vCPUs (AMD EPYC, Intel Xeon).", "r²SCAN+rVV10 force constants in VASP, 4 runs (97 to 100 atoms): 371 to 687 s each on 16 vCPUs (AMD EPYC, Intel Xeon).", "r²SCAN+rVV10 elastic constants in VASP, 6 runs (97 to 100 atoms): 730 to 1,445 s each on 16 vCPUs (AMD EPYC, Intel Xeon).", "HSE06 levels in VASP, 4 runs (97 to 100 atoms): 121 to 196 s each on 16 vCPUs (AMD EPYC, Intel Xeon).", "r²SCAN optical spectrum in VASP, 4 runs (97 to 100 atoms): 513 to 1,190 s each on 16 vCPUs (AMD EPYC).", "melt and quench on the learned potential PET-MAD-S 1.6 (97 atoms): 5,557 s on 4 vCPUs (AMD EPYC)."]}